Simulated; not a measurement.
{"formula": "Ag4InGa3", "space_group": "Imm2", "property": "Bader charges", "method": {"name": "r²SCAN, with Bader's analysis of the density", "program": "our DFT code", "known_error": "In our tests on over 100 crystals, our DFT code's and VASP's mean charges of an element differed by 0.01 e in the median, and by about 0.3 e at most, in perchlorates, where our DFT code's match a calculation with all the electrons."}, "notes": ["Sites are numbered by element in the order of the structure's list, and are given only where an element's atoms differ by 0.05 e or more.", "A Bader charge is not an oxidation state: in a salt it's usually smaller, and in an alloy it also counts how the atoms share the space.", "Our own script averages the atoms' charges, and gives any maximum of the density on a bond between two like atoms of a non-metal or metalloid to those atoms.", "Electrons between the atoms, as in an electride, count as an atom's unless the density has a maximum there."], "structure": {"cell": {"a": 5.836, "b": 9.883, "c": 5.181}, "sites": [["Ag", "4c", 0.2494, 0, 0], ["Ag", "4d", 0, 0.2494, 0.2305], ["In", "2a", 0, 0, 0.5073], ["Ga", "2b", 0, 0.5, 0.024], ["Ga", "4d", 0, 0.278, 0.7318]], "relaxed_in": "r²SCAN", "starting_structure": "a calculated one from the Alexandria database"}, "values": {"mean_charges_e": {"Ag": -0.17, "In": 0.31, "Ga": 0.13}, "charges_of_unlike_sites_e": {"Ag1": -0.11, "Ag2": -0.24, "Ga1": 0.04, "Ga2": 0.17}, "mean_basin_volumes_Å3": {"Ag": 19.4, "In": 20.2, "Ga": 17.2}}, "ground_state": {"method": "r²SCAN", "program": "our DFT code", "energy_above_hull_meV_per_atom": 120, "magnetic_order": "none"}, "run_times": {"this_property": ["Our DFT code, r²SCAN single point with Bader charges (8 atoms, 600 k-points): 62 s on 4 vCPUs (Intel Xeon)."]}}